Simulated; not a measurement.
{"formula": "RuSe2", "space_group": "Pa-3", "property": "Seebeck coefficient against doping and temperature", "of": {"carriers": "holes"}, "method": {"name": "Boltzmann equation at a constant relaxation time, on r²SCAN's bands with spin–orbit coupling", "program": "The DFT code and BoltzTraP2 26.3.1", "known_error": "In our tests on 18 doped crystals with gaps under 1 eV in r²SCAN, it missed 76 measured coefficients by 24 μV/K in the median, and nine in ten by under 100."}, "notes": ["BoltzTraP2 interpolated the bands from 93 k-points that symmetry leaves distinct, and misses further points near the edges by about 4 meV.", "The undoped values hang on the gap, and the coefficient above all on the assumption that electrons and holes have the same relaxation time. At 300 K they hold only for a perfect crystal, since a real one's defects can outnumber so few carriers. At 300 K the coefficient can be tens of μV/K off, since the sums count no state over 18 kT from the Fermi level.", "Each mass is that of one parabolic band with as many holes and the same conductivity or Seebeck coefficient. Those are of the holes alone, and count the undoped crystal's own among them.", "While one sign of carrier conducts, the coefficient depends on how the relaxation time changes with energy, and not on its length. The second set of values has scattering in proportion to the density of states, which in doped crystals missed measurements by more, nearly always falling short, and sometimes had the wrong sign.", "Doping only moves the Fermi level in the static crystal's bands, which is crude at 10²¹ per cm³. Phonon drag and polarons are left out, and whether the crystal can be so doped or so heated isn't calculated."], "caution": "Some of these results are doubtful; see the notes after them.", "values": {"net_doping_per_cm3": [1e+18, 1e+19, 1e+20, 1e+21], "seebeck_coefficient_microvolt_per_K": {"300 K": [750, 553, 359, 193], "600 K": [-236, 458, 463, 272], "900 K": [-201, -160, 343, 306]}, "seebeck_coefficient_with_scattering_by_density_of_states_microvolt_per_K": {"300 K": [625, 439, 246, 85], "600 K": [-386, -480, 168, 199], "900 K": [-227, -252, -355, 89]}, "conductivity_over_relaxation_time_1e18_per_ohm_m_s": {"300 K": [0.011, 0.11, 1.1, 9.2], "600 K": [0.091, 0.092, 0.75, 7.2], "900 K": [0.96, 0.76, 0.77, 6.2]}, "undoped_seebeck_coefficient_microvolt_per_K": {"300 K": -585, "600 K": -301, "900 K": -203}, "undoped_seebeck_coefficient_with_scattering_by_density_of_states_microvolt_per_K": {"300 K": -781, "600 K": -357, "900 K": -224}, "undoped_conductivity_over_relaxation_time_1e18_per_ohm_m_s": {"300 K": 0.00032, "600 K": 0.12, "900 K": 0.99}, "undoped_carriers_of_each_sign_per_cm3": {"300 K": 3300000000000000.0, "600 K": 1.4e+18, "900 K": 1.3e+19}, "fermi_level_below_the_valence_band_top_eV": {"300 K": [-0.16, -0.1, -0.04, 0.03], "600 K": [-0.36, -0.27, -0.15, -0.03], "900 K": [-0.44, -0.41, -0.28, -0.1]}, "conductivity_mass_in_electron_masses": {"300 K": [2.5, 2.5, 2.6, 3.1], "600 K": [3.7, 3.7, 3.7, 3.9], "900 K": [4.5, 4.5, 4.5, 4.6]}, "seebeck_mass_in_electron_masses": {"300 K": [7.3, 7.3, 7.6, 9.0], "600 K": [8.7, 8.7, 8.7, 8.8], "900 K": [7.9, 7.9, 7.9, 7.8]}, "highest_power_factor_over_relaxation_time_1e10_W_per_m_K2_s": {"300 K": 34, "600 K": 53, "900 K": 58}, "doping_at_that_power_factor_per_cm3": {"300 K": 1e+21, "600 K": 1e+21, "900 K": 1e+21}, "seebeck_coefficient_at_that_power_factor_microvolt_per_K": {"300 K": 193, "600 K": 272, "900 K": 306}, "gap_of_these_bands_eV": 0.49}, "structure": {"cell": {"a": 5.971}, "sites": [["Ru", "4a", 0, 0, 0], ["Se", "8c", 0.3803, 0.3803, 0.3803]], "relaxed_in": "r²SCAN", "starting_structure": "a measured one from the Crystallography Open Database"}, "ground_state": {"method": "r²SCAN", "program": "dft", "energy_above_hull_meV_per_atom": 0, "magnetic_order": "none"}, "notes_on_the_results": {"notes": ["The undoped crystal's own electrons and holes change the coefficient by 10 μV/K or more up to 10¹⁹ per cm³ at 600 K and up to 10²⁰ at 900 K, and the second set's often at heavier doping and lower temperature too. Those values, of which some even have their sign reversed, hang on the gap, and on giving electrons and holes the same relaxation time. r²SCAN usually makes a gap too narrow. HSE06 gives these bands a gap of 1.24 eV.", "The bands have a gap of 0.49 eV, against a gap of 0.50 eV without spin–orbit coupling.", "Within 0.3 eV of their top, the valence bands have maxima at a point near k = (0.42, 0, 0) (6 valleys), at a point near k = (0.42, 0, 0) (6 valleys, 0.16 eV lower), at M (3 valleys, shared by 2 bands, 0.17 eV lower) and at Γ (one valley, 0.29 eV lower). Here k is in the reciprocal axes of the conventional cell. Valleys with a barrier of under 15 meV between them count as one.", "The highest power factor is sought among the dopings of 10¹⁷ to 10²¹ per cm³ that give the coefficient the carriers' own sign, and leave the Fermi level within 0.5 eV of the gap. At 300, 600 and 900 K it is still rising at one of those limits.", "The remaining notes are on the crystal's structure and ground state.", "At its size, the gap in r²SCAN is typically 20 to 40% too narrow, by our tests, and can be under half the real one."]}, "run_times": {"this_property": ["r²SCAN+SOC single point with band energies, 3 runs (12 atoms, 5×5×5 k-mesh): from 14 s (bands at 22 k-points) to 28 s (bands at 91 k-points) on 16 vCPUs (AMD EPYC), summing to 58 s.", "BoltzTraP2, band interpolation and Boltzmann transport (12 atoms, 13 bands, 93 irreducible k-points): 5 s on 4 vCPUs (AMD EPYC).", "BoltzTraP2, band interpolation and search for valleys (12 atoms, 13 bands, 93 irreducible k-points): 2 s on 4 vCPUs (AMD EPYC).", "Together these used 16 vCPU-minutes."]}}